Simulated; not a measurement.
{"material": "amorphous Zr₀.₉Sc₀.₁O₁.₁₉N₀.₅₁ on GaN", "family": "amorphous insulators on GaN and silicon carbide", "design": {"channel": "GaN", "host": "Zr", "guest": "Sc", "share": 0.1, "nitrogen": 0.3}, "what": "one periodic stack of amorphous Zr₀.₉Sc₀.₁O₁.₁₉N₀.₅₁ and GaN(0001), with two interfaces", "formula": "Ga120Sc4Zr36H18N142O54", "method": "Quenched from the melt with the learned potential PET-MAD, and partly relaxed in r²SCAN with the channel's inner planes held. The barriers use this stack's line-up, HSE06 edges for the channel, and dielectric-dependent PBE0 edges for the vibrating glass. The channel is two mirrored halves, whose backs are capped with hydrogen and face each other across a gap.", "check_against_measurements": {"summary": "Barriers for holes were compared with 18 photoemission values from three groups, mostly of simple oxides on GaN. A change of insulator within one group's values was 0.63 eV off, against 1.03 eV for predicting no change, but among the metal oxides alone it was hardly better than predicting no change. Barriers for electrons failed the same check (1.6 eV off, no better than no change), and oxynitrides, the interface's own dipole and the other properties are unchecked.", "properties": {"barrier for holes": {"bar": "missed, with an error in a change of 0.63 eV, where 0.5 was allowed and predicting no change gives 1.03", "least_change_taken_as_resolved": "0.65 eV"}}, "failed": {"barrier for electrons": "an error in a change of 1.63 eV, against a bar of 0.50 and 1.60 for predicting no change"}}, "known_limit": "Against 12 measured cases on GaN and SiC, ten of this method's conduction edges were within about 0.8 eV, as often high as low. MgO's was about 3 eV too low, and that of an oxide of Al and Ti 1.5 eV too high. So a change in the barrier for electrons between insulators was no better than predicting none.", "caveats": ["By our own rule, a cell is partly crystallised if its cations' strongest Bragg peak is over half a perfect crystal's. Glassy ones have 0.15 to 0.4 of it, and some lie between.", "The hybrid's gaps of these glasses can miss those of real films by about 2 eV either way. Silica's is 9.9 eV against a measured 8.9 (Afanas'ev and Stesmans, 2000), and MgO's barriers on GaN are 2.3 eV for holes and 0.1 for electrons, against a measured 1.2 and 2.8 (Supardan and colleagues, 2019)."], "against_photoemission": "This very pair wasn't compared. In the check's ZrO₂ on GaN, the insulator's conduction edge over the channel's valence edge is 0.32 eV below one group's measured value, and the barrier for holes is 0.75 eV above one group's measured value. Nitrogen moves the valence edge, and this design may miss by another amount.", "quench_ps": 13.8, "partly_crystallised": false, "strongest_bragg_peak_of_the_cations": 0.249, "barriers_ev": {"electrons": 0.825, "holes": -0.102}, "r2scan_gap_at_one_k_point_ev": 2.12, "largest_force_left_ev_angstrom": 0.04, "structure_from_learned_potential": {"lattice_angstrom": [[9.567, 5.524, 0.0], [-9.567, 5.524, 0.0], [0.0, 0.0, 44.763]], "sites_fractional": [["Ga", 0.9961, 0.5046, 0.6287], ["Ga", 0.1624, 0.8334, 0.6256], ["Ga", 0.9975, 0.0053, 0.6265], ["Ga", 0.1654, 0.3366, 0.6253], ["Ga", 0.3298, 0.6678, 0.6262], ["Ga", 0.3339, 0.1727, 0.6239], ["Ga", 0.4961, 0.5048, 0.6274], ["Ga", 0.6626, 0.8406, 0.6238], ["Ga", 0.4987, 0.0035, 0.6281], ["Ga", 0.6663, 0.3375, 0.6269], ["Ga", 0.8291, 0.6694, 0.6272], ["Ga", 0.8317, 0.1707, 0.629], ["N", 0.1627, 0.667, 0.6126], ["N", 0.3304, 0.0017, 0.6125], ["N", 0.1647, 0.1689, 0.6119], ["N", 0.3319, 0.503, 0.6121], ["N", 0.4932, 0.8358, 0.6118], ["N", 0.5023, 0.3412, 0.6124], ["N", 0.6629, 0.6699, 0.6129], ["N", 0.8327, 0.0069, 0.6118], ["N", 0.6655, 0.1707, 0.6132], ["N", 0.831, 0.504, 0.6132], ["N", 0.9964, 0.8361, 0.6131], ["N", 0.9976, 0.3389, 0.6134], ["Ga", 0.1658, 0.666, 0.5688], ["Ga", 0.3335, 0.9998, 0.5687], ["Ga", 0.166, 0.1666, 0.5682], ["Ga", 0.3336, 0.5005, 0.5685], ["Ga", 0.4986, 0.8337, 0.5684], ["Ga", 0.5013, 0.335, 0.5685], ["Ga", 0.6661, 0.6665, 0.5688], ["Ga", 0.8338, 0.0018, 0.5685], ["Ga", 0.6668, 0.167, 0.5693], ["Ga", 0.8334, 0.5004, 0.5691], ["Ga", 0.9994, 0.8337, 0.5689], ["Ga", 0.999, 0.334, 0.5694], ["N", 0.0, 0.5, 0.5545], ["N", 0.1667, 0.8333, 0.5545], ["N", 0.0, 0.0, 0.5545], ["N", 0.1667, 0.3333, 0.5545], ["N", 0.3333, 0.6667, 0.5545], ["N", 0.3333, 0.1667, 0.5545], ["N", 0.5, 0.5, 0.5545], ["N", 0.6667, 0.8333, 0.5545], ["N", 0.5, 0.0, 0.5545], ["N", 0.6667, 0.3333, 0.5545], ["N", 0.8333, 0.6667, 0.5545], ["N", 0.8333, 0.1667, 0.5545], ["Ga", 0.0, 0.5, 0.5108], ["Ga", 0.1667, 0.8333, 0.5108], ["Ga", 0.0, 0.0, 0.5108], ["Ga", 0.1667, 0.3333, 0.5108], ["Ga", 0.3333, 0.6667, 0.5108], ["Ga", 0.3333, 0.1667, 0.5108], ["Ga", 0.5, 0.5, 0.5108], ["Ga", 0.6667, 0.8333, 0.5108], ["Ga", 0.5, 0.0, 0.5108], ["Ga", 0.6667, 0.3333, 0.5108], ["Ga", 0.8333, 0.6667, 0.5108], ["Ga", 0.8333, 0.1667, 0.5108], ["N", 0.1667, 0.6667, 0.4965], ["N", 0.3333, 1.0, 0.4965], ["N", 0.1667, 0.1667, 0.4965], ["N", 0.3333, 0.5, 0.4965], ["N", 0.5, 0.8333, 0.4965], ["N", 0.5, 0.3333, 0.4965], ["N", 0.6667, 0.6667, 0.4965], ["N", 0.8333, 1.0, 0.4965], ["N", 0.6667, 0.1667, 0.4965], ["N", 0.8333, 0.5, 0.4965], ["N", 0.0, 0.8333, 0.4965], ["N", 1.0, 0.3333, 0.4965], ["Ga", 0.1667, 0.6667, 0.4527], ["Ga", 0.3333, 1.0, 0.4527], ["Ga", 0.1667, 0.1667, 0.4527], ["Ga", 0.3333, 0.5, 0.4527], ["Ga", 0.5, 0.8333, 0.4527], ["Ga", 0.5, 0.3333, 0.4527], ["Ga", 0.6667, 0.6667, 0.4527], ["Ga", 0.8333, 1.0, 0.4527], ["Ga", 0.6667, 0.1667, 0.4527], ["Ga", 0.8333, 0.5, 0.4527], ["Ga", 0.0, 0.8333, 0.4527], ["Ga", 1.0, 0.3333, 0.4527], ["N", 0.0, 0.5, 0.4384], ["N", 0.1667, 0.8333, 0.4384], ["N", 0.0, 0.0, 0.4384], ["N", 0.1667, 0.3333, 0.4384], ["N", 0.3333, 0.6667, 0.4384], ["N", 0.3333, 0.1667, 0.4384], ["N", 0.5, 0.5, 0.4384], ["N", 0.6667, 0.8333, 0.4384], ["N", 0.5, 0.0, 0.4384], ["N", 0.6667, 0.3333, 0.4384], ["N", 0.8333, 0.6667, 0.4384], ["N", 0.8333, 0.1667, 0.4384], ["Ga", 0.0, 0.5, 0.3947], ["Ga", 0.1667, 0.8333, 0.3947], ["Ga", 0.0, 0.0, 0.3947], ["Ga", 0.1667, 0.3333, 0.3947], ["Ga", 0.3333, 0.6667, 0.3947], ["Ga", 0.3333, 0.1667, 0.3947], ["Ga", 0.5, 0.5, 0.3947], ["Ga", 0.6667, 0.8333, 0.3947], ["Ga", 0.5, 0.0, 0.3947], ["Ga", 0.6667, 0.3333, 0.3947], ["Ga", 0.8333, 0.6667, 0.3947], ["Ga", 0.8333, 0.1667, 0.3947], ["N", 0.1667, 0.6667, 0.3804], ["N", 0.3333, 1.0, 0.3804], ["N", 0.1667, 0.1667, 0.3804], ["N", 0.3333, 0.5, 0.3804], ["N", 0.5, 0.8333, 0.3804], ["N", 0.5, 0.3333, 0.3804], ["N", 0.6667, 0.6667, 0.3804], ["N", 0.8333, 1.0, 0.3804], ["N", 0.6667, 0.1667, 0.3804], ["N", 0.8333, 0.5, 0.3804], ["N", 0.0, 0.8333, 0.3804], ["N", 1.0, 0.3333, 0.3804], ["H", 0.3333, 1.0, 0.3576], ["H", 0.1667, 0.1667, 0.3576], ["H", 0.3333, 0.5, 0.3576], ["H", 0.5, 0.8333, 0.3576], ["H", 0.6667, 0.6667, 0.3576], ["H", 0.6667, 0.1667, 0.3576], ["H", 0.8333, 0.5, 0.3576], ["H", 0.0, 0.8333, 0.3576], ["H", 1.0, 0.3333, 0.3576], ["Ga", 0.005, 0.501, 0.9997], ["Ga", 0.1694, 0.8329, 0.998], ["Ga", 0.9994, 0.9963, 0.0015], ["Ga", 0.1658, 0.3317, 0.0021], ["Ga", 0.3345, 0.6666, 0.9999], ["Ga", 0.3353, 0.1651, 0.0007], ["Ga", 0.4988, 0.4989, 0.0012], ["Ga", 0.6679, 0.8323, 0.0016], ["Ga", 0.5015, 0.9991, 0.9995], ["Ga", 0.6683, 0.3332, 0.001], ["Ga", 0.837, 0.6652, 0.9987], ["Ga", 0.8347, 0.1674, 0.0012], ["N", 0.1688, 0.6686, 0.0139], ["N", 0.3337, 0.9979, 0.0137], ["N", 0.1672, 0.1638, 0.0144], ["N", 0.3329, 0.4999, 0.0151], ["N", 0.501, 0.8328, 0.0146], ["N", 0.5004, 0.3321, 0.0146], ["N", 0.6697, 0.6647, 0.0135], ["N", 0.8351, 0.9992, 0.0152], ["N", 0.6661, 0.1659, 0.0142], ["N", 0.8363, 0.4996, 0.014], ["N", 0.0026, 0.8312, 0.0136], ["N", 0.0009, 0.3345, 0.0148], ["Ga", 0.167, 0.6672, 0.0577], ["Ga", 0.3331, 0.9991, 0.0577], ["Ga", 0.1669, 0.1662, 0.0583], ["Ga", 0.3335, 0.5006, 0.0584], ["Ga", 0.4998, 0.8333, 0.0581], ["Ga", 0.5001, 0.333, 0.0583], ["Ga", 0.6676, 0.6664, 0.0579], ["Ga", 0.8337, 0.0, 0.0585], ["Ga", 0.6662, 0.1663, 0.058], ["Ga", 0.8341, 0.5003, 0.0578], ["Ga", 0.0007, 0.8326, 0.0577], ["Ga", 0.0001, 0.334, 0.0584], ["N", 0.0, 0.5, 0.0723], ["N", 0.1667, 0.8333, 0.0723], ["N", 0.0, 0.0, 0.0723], ["N", 0.1667, 0.3333, 0.0723], ["N", 0.3333, 0.6667, 0.0723], ["N", 0.3333, 0.1667, 0.0723], ["N", 0.5, 0.5, 0.0723], ["N", 0.6667, 0.8333, 0.0723], ["N", 0.5, 0.0, 0.0723], ["N", 0.6667, 0.3333, 0.0723], ["N", 0.8333, 0.6667, 0.0723], ["N", 0.8333, 0.1667, 0.0723], ["Ga", 0.0, 0.5, 0.116], ["Ga", 0.1667, 0.8333, 0.116], ["Ga", 0.0, 0.0, 0.116], ["Ga", 0.1667, 0.3333, 0.116], ["Ga", 0.3333, 0.6667, 0.116], ["Ga", 0.3333, 0.1667, 0.116], ["Ga", 0.5, 0.5, 0.116], ["Ga", 0.6667, 0.8333, 0.116], ["Ga", 0.5, 0.0, 0.116], ["Ga", 0.6667, 0.3333, 0.116], ["Ga", 0.8333, 0.6667, 0.116], ["Ga", 0.8333, 0.1667, 0.116], ["N", 0.1667, 0.6667, 0.1303], ["N", 0.3333, 1.0, 0.1303], ["N", 0.1667, 0.1667, 0.1303], ["N", 0.3333, 0.5, 0.1303], ["N", 0.5, 0.8333, 0.1303], ["N", 0.5, 0.3333, 0.1303], ["N", 0.6667, 0.6667, 0.1303], ["N", 0.8333, 1.0, 0.1303], ["N", 0.6667, 0.1667, 0.1303], ["N", 0.8333, 0.5, 0.1303], ["N", 0.0, 0.8333, 0.1303], ["N", 1.0, 0.3333, 0.1303], ["Ga", 0.1667, 0.6667, 0.1741], ["Ga", 0.3333, 1.0, 0.1741], ["Ga", 0.1667, 0.1667, 0.1741], ["Ga", 0.3333, 0.5, 0.1741], ["Ga", 0.5, 0.8333, 0.1741], ["Ga", 0.5, 0.3333, 0.1741], ["Ga", 0.6667, 0.6667, 0.1741], ["Ga", 0.8333, 1.0, 0.1741], ["Ga", 0.6667, 0.1667, 0.1741], ["Ga", 0.8333, 0.5, 0.1741], ["Ga", 0.0, 0.8333, 0.1741], ["Ga", 1.0, 0.3333, 0.1741], ["N", 0.0, 0.5, 0.1884], ["N", 0.1667, 0.8333, 0.1884], ["N", 0.0, 0.0, 0.1884], ["N", 0.1667, 0.3333, 0.1884], ["N", 0.3333, 0.6667, 0.1884], ["N", 0.3333, 0.1667, 0.1884], ["N", 0.5, 0.5, 0.1884], ["N", 0.6667, 0.8333, 0.1884], ["N", 0.5, 0.0, 0.1884], ["N", 0.6667, 0.3333, 0.1884], ["N", 0.8333, 0.6667, 0.1884], ["N", 0.8333, 0.1667, 0.1884], ["Ga", 0.0, 0.5, 0.2321], ["Ga", 0.1667, 0.8333, 0.2321], ["Ga", 0.0, 0.0, 0.2321], ["Ga", 0.1667, 0.3333, 0.2321], ["Ga", 0.3333, 0.6667, 0.2321], ["Ga", 0.3333, 0.1667, 0.2321], ["Ga", 0.5, 0.5, 0.2321], ["Ga", 0.6667, 0.8333, 0.2321], ["Ga", 0.5, 0.0, 0.2321], ["Ga", 0.6667, 0.3333, 0.2321], ["Ga", 0.8333, 0.6667, 0.2321], ["Ga", 0.8333, 0.1667, 0.2321], ["N", 0.1667, 0.6667, 0.2464], ["N", 0.3333, 1.0, 0.2464], ["N", 0.1667, 0.1667, 0.2464], ["N", 0.3333, 0.5, 0.2464], ["N", 0.5, 0.8333, 0.2464], ["N", 0.5, 0.3333, 0.2464], ["N", 0.6667, 0.6667, 0.2464], ["N", 0.8333, 1.0, 0.2464], ["N", 0.6667, 0.1667, 0.2464], ["N", 0.8333, 0.5, 0.2464], ["N", 0.0, 0.8333, 0.2464], ["N", 1.0, 0.3333, 0.2464], ["H", 0.3333, 1.0, 0.2692], ["H", 0.1667, 0.1667, 0.2692], ["H", 0.3333, 0.5, 0.2692], ["H", 0.5, 0.8333, 0.2692], ["H", 0.6667, 0.6667, 0.2692], ["H", 0.6667, 0.1667, 0.2692], ["H", 0.8333, 0.5, 0.2692], ["H", 0.0, 0.8333, 0.2692], ["H", 1.0, 0.3333, 0.2692], ["O", 0.1678, 0.3306, 0.6667], ["N", 0.6173, 0.0099, 0.7268], ["O", 0.3788, 0.8009, 0.7745], ["O", 0.2779, 0.9585, 0.791], ["O", 0.9954, 0.1359, 0.9078], ["N", 0.675, 0.4918, 0.9043], ["Zr", 0.8426, 0.5344, 0.7013], ["Zr", 0.0036, 0.8161, 0.9267], ["N", 0.6619, 0.5495, 0.7883], ["Zr", 0.0016, 0.1999, 0.6935], ["O", 0.9895, 0.5407, 0.6699], ["N", 0.5171, 0.3178, 0.8423], ["Zr", 0.6641, 0.3284, 0.8725], ["O", 0.4153, 0.905, 0.8342], ["N", 0.375, 0.8517, 0.9046], ["N", 0.0501, 0.0966, 0.841], ["O", 0.8508, 0.3611, 0.8983], ["Zr", 0.0107, 0.501, 0.87], ["O", 0.3187, 0.3066, 0.7157], ["Zr", 0.3554, 0.5896, 0.8633], ["Zr", 0.5127, 0.3484, 0.9324], ["O", 0.7418, 0.9853, 0.8421], ["O", 0.4555, 0.5392, 0.7456], ["Sc", 0.1849, 0.6754, 0.9293], ["Zr", 0.4755, 0.1193, 0.8189], ["Zr", 0.339, 0.2261, 0.8706], ["O", 0.3382, 0.1626, 0.9583], ["Zr", 0.3357, 0.5899, 0.7714], ["O", 0.6581, 0.8554, 0.6646], ["N", 0.4795, 0.1961, 0.8999], ["Zr", 0.4664, 0.4335, 0.8105], ["O", 0.4767, 0.4817, 0.9601], ["N", 0.7957, 0.3443, 0.7269], ["O", 0.6839, 0.9797, 0.9057], ["O", 0.6259, 0.1486, 0.8519], ["O", 0.841, 0.1592, 0.9609], ["O", 0.9537, 0.8051, 0.7862], ["N", 0.1034, 0.3851, 0.7215], ["O", 0.1997, 0.6134, 0.846], ["Zr", 0.3176, 0.0081, 0.6889], ["Zr", 0.077, 0.2464, 0.8067], ["Zr", 0.4187, 0.9888, 0.7545], ["N", 0.4509, 0.2573, 0.7823], ["O", 0.6742, 0.8467, 0.9602], ["O", 0.3381, 0.4062, 0.8519], ["Zr", 0.3192, 0.4893, 0.9349], ["O", 0.849, 0.4841, 0.847], ["Sc", 0.553, 0.9512, 0.8684], ["O", 0.0185, 0.6129, 0.7275], ["O", 0.5494, 0.7594, 0.8627], ["O", 0.4898, 0.9854, 0.958], ["O", 0.359, 0.1869, 0.6651], ["O", 0.6723, 0.3543, 0.6706], ["Zr", 0.2844, 0.2265, 0.7586], ["Zr", 0.8504, 0.6172, 0.8124], ["O", 0.4843, 0.6289, 0.9078], ["O", 0.6282, 0.7627, 0.7143], ["Zr", 0.6764, 0.1776, 0.6964], ["Zr", 0.8296, 0.011, 0.9368], ["O", 0.174, 0.8361, 0.9549], ["Zr", 0.9786, 0.4252, 0.7533], ["O", 0.197, 0.5233, 0.9008], ["O", 0.672, 0.3541, 0.9593], ["O", 0.8168, 0.676, 0.6692], ["N", 0.2657, 0.3686, 0.7876], ["O", 0.0707, 0.7591, 0.8281], ["O", 0.6509, 0.4801, 0.7239], ["Sc", 0.661, 0.3611, 0.7629], ["O", 0.9944, 0.3124, 0.8476], ["Zr", 0.808, 0.8422, 0.6892], ["N", 0.5957, 0.1064, 0.7827], ["Zr", 0.1042, 0.9635, 0.8173], ["O", 0.926, 0.2327, 0.777], ["N", 0.4476, 0.6276, 0.8119], ["O", 0.8573, 0.7476, 0.7257], ["Zr", 0.2475, 0.7645, 0.8116], ["N", 0.0091, 0.6524, 0.9049], ["O", 0.4718, 0.4901, 0.6699], ["Zr", 0.4968, 0.3468, 0.6932], ["N", 0.7494, 0.6906, 0.8439], ["O", 0.3177, 0.6526, 0.6683], ["O", 0.8672, 0.667, 0.9573], ["O", 0.8488, 0.4645, 0.7833], ["N", 0.3362, 0.6644, 0.9574], ["Zr", 0.5025, 0.8308, 0.9341], ["N", 0.7183, 0.8591, 0.7759], ["Zr", 0.8505, 0.4868, 0.933], ["Zr", 0.7347, 0.0498, 0.7652], ["O", 0.0156, 0.514, 0.958], ["O", 0.1688, 0.8297, 0.6679], ["O", 0.1934, 0.0208, 0.7314], ["O", 0.2825, 0.0605, 0.8429], ["O", 0.4801, 0.1712, 0.7187], ["Zr", 0.664, 0.6687, 0.7512], ["N", 0.3196, 0.3214, 0.9107], ["O", 0.1717, 0.3212, 0.9606], ["O", 0.996, 0.9869, 0.9587], ["O", 0.1732, 0.0053, 0.9099], ["N", 0.3242, 0.8649, 0.7166], ["Zr", 0.656, 0.7856, 0.8206], ["N", 0.8393, 0.1875, 0.6716], ["O", 0.1418, 0.56, 0.7835], ["N", 0.0959, 0.09, 0.7817], ["O", 0.9806, 0.0112, 0.6681], ["N", 0.497, 0.0072, 0.6704], ["Sc", 0.3573, 0.0083, 0.9269], ["Zr", 0.1658, 0.162, 0.9344], ["Zr", 0.9127, 0.1206, 0.8654], ["O", 0.8416, 0.8331, 0.9081], ["Zr", 0.2991, 0.474, 0.7004], ["O", 0.9128, 0.0234, 0.7231], ["Zr", 0.0014, 0.9327, 0.7497], ["Zr", 0.5034, 0.8418, 0.6984], ["O", 0.3307, 0.6497, 0.7224], ["Zr", 0.1758, 0.6779, 0.6971], ["Zr", 0.6825, 0.6739, 0.8874]]}, "structure_after_r2scan": {"lattice_angstrom": [[9.567, 5.524, 0.0], [-9.567, 5.524, 0.0], [0.0, 0.0, 44.763]], "sites_fractional": [["Ga", 0.9968, 0.5034, 0.6289], ["Ga", 0.1631, 0.8318, 0.6258], ["Ga", 0.9976, 0.0029, 0.6262], ["Ga", 0.1657, 0.335, 0.6256], ["Ga", 0.3303, 0.6656, 0.6265], ["Ga", 0.3343, 0.1707, 0.624], ["Ga", 0.4962, 0.5025, 0.6278], ["Ga", 0.6636, 0.8389, 0.6243], ["Ga", 0.5001, 0.0017, 0.6283], ["Ga", 0.6671, 0.3364, 0.6271], ["Ga", 0.8296, 0.6677, 0.6273], ["Ga", 0.8332, 0.1693, 0.6292], ["N", 0.1637, 0.6658, 0.6127], ["N", 0.3314, 1.0, 0.6124], ["N", 0.1653, 0.1677, 0.6119], ["N", 0.3322, 0.5012, 0.6122], ["N", 0.4941, 0.8336, 0.612], ["N", 0.5028, 0.3396, 0.6123], ["N", 0.6631, 0.668, 0.6129], ["N", 0.8329, 0.0052, 0.6116], ["N", 0.6668, 0.1699, 0.6132], ["N", 0.8319, 0.5029, 0.6131], ["N", 0.997, 0.8342, 0.6129], ["N", 0.9988, 0.3382, 0.6134], ["Ga", 0.166, 0.6659, 0.5691], ["Ga", 0.3336, 0.9995, 0.5689], ["Ga", 0.1661, 0.1666, 0.5684], ["Ga", 0.3336, 0.5003, 0.5687], ["Ga", 0.4987, 0.8336, 0.5687], ["Ga", 0.5014, 0.3351, 0.5688], ["Ga", 0.6661, 0.6663, 0.5691], ["Ga", 0.8336, 0.0016, 0.5686], ["Ga", 0.667, 0.1669, 0.5695], ["Ga", 0.8335, 0.5003, 0.5693], ["Ga", 0.9995, 0.8334, 0.569], ["Ga", 0.9991, 0.334, 0.5696], ["N", 0.0, 0.5, 0.5545], ["N", 0.1667, 0.8333, 0.5545], ["N", 0.0, 0.0, 0.5545], ["N", 0.1667, 0.3333, 0.5545], ["N", 0.3333, 0.6667, 0.5545], ["N", 0.3333, 0.1667, 0.5545], ["N", 0.5, 0.5, 0.5545], ["N", 0.6667, 0.8333, 0.5545], ["N", 0.5, 0.0, 0.5545], ["N", 0.6667, 0.3333, 0.5545], ["N", 0.8333, 0.6667, 0.5545], ["N", 0.8333, 0.1667, 0.5545], ["Ga", 0.0, 0.5, 0.5108], ["Ga", 0.1667, 0.8333, 0.5108], ["Ga", 0.0, 0.0, 0.5108], ["Ga", 0.1667, 0.3333, 0.5108], ["Ga", 0.3333, 0.6667, 0.5108], ["Ga", 0.3333, 0.1667, 0.5108], ["Ga", 0.5, 0.5, 0.5108], ["Ga", 0.6667, 0.8333, 0.5108], ["Ga", 0.5, 0.0, 0.5108], ["Ga", 0.6667, 0.3333, 0.5108], ["Ga", 0.8333, 0.6667, 0.5108], ["Ga", 0.8333, 0.1667, 0.5108], ["N", 0.1667, 0.6667, 0.4965], ["N", 0.3333, 1.0, 0.4965], ["N", 0.1667, 0.1667, 0.4965], ["N", 0.3333, 0.5, 0.4965], ["N", 0.5, 0.8333, 0.4965], ["N", 0.5, 0.3333, 0.4965], ["N", 0.6667, 0.6667, 0.4965], ["N", 0.8333, 1.0, 0.4965], ["N", 0.6667, 0.1667, 0.4965], ["N", 0.8333, 0.5, 0.4965], ["N", 0.0, 0.8333, 0.4965], ["N", 1.0, 0.3333, 0.4965], ["Ga", 0.1667, 0.6667, 0.4527], ["Ga", 0.3333, 1.0, 0.4527], ["Ga", 0.1667, 0.1667, 0.4527], ["Ga", 0.3333, 0.5, 0.4527], ["Ga", 0.5, 0.8333, 0.4527], ["Ga", 0.5, 0.3333, 0.4527], ["Ga", 0.6667, 0.6667, 0.4527], ["Ga", 0.8333, 1.0, 0.4527], ["Ga", 0.6667, 0.1667, 0.4527], ["Ga", 0.8333, 0.5, 0.4527], ["Ga", 0.0, 0.8333, 0.4527], ["Ga", 1.0, 0.3333, 0.4527], ["N", 0.0, 0.5, 0.4384], ["N", 0.1667, 0.8333, 0.4384], ["N", 0.0, 0.0, 0.4384], ["N", 0.1667, 0.3333, 0.4384], ["N", 0.3333, 0.6667, 0.4384], ["N", 0.3333, 0.1667, 0.4384], ["N", 0.5, 0.5, 0.4384], ["N", 0.6667, 0.8333, 0.4384], ["N", 0.5, 0.0, 0.4384], ["N", 0.6667, 0.3333, 0.4384], ["N", 0.8333, 0.6667, 0.4384], ["N", 0.8333, 0.1667, 0.4384], ["Ga", 0.0, 0.5, 0.3947], ["Ga", 0.1667, 0.8333, 0.3947], ["Ga", 0.0, 0.0, 0.3947], ["Ga", 0.1667, 0.3333, 0.3947], ["Ga", 0.3333, 0.6667, 0.3947], ["Ga", 0.3333, 0.1667, 0.3947], ["Ga", 0.5, 0.5, 0.3947], ["Ga", 0.6667, 0.8333, 0.3947], ["Ga", 0.5, 0.0, 0.3947], ["Ga", 0.6667, 0.3333, 0.3947], ["Ga", 0.8333, 0.6667, 0.3947], ["Ga", 0.8333, 0.1667, 0.3947], ["N", 0.1667, 0.6667, 0.3804], ["N", 0.3333, 1.0, 0.3804], ["N", 0.1667, 0.1667, 0.3804], ["N", 0.3333, 0.5, 0.3804], ["N", 0.5, 0.8333, 0.3804], ["N", 0.5, 0.3333, 0.3804], ["N", 0.6667, 0.6667, 0.3804], ["N", 0.8333, 1.0, 0.3804], ["N", 0.6667, 0.1667, 0.3804], ["N", 0.8333, 0.5, 0.3804], ["N", 0.0, 0.8333, 0.3804], ["N", 1.0, 0.3333, 0.3804], ["H", 0.3333, 1.0, 0.3576], ["H", 0.1667, 0.1667, 0.3576], ["H", 0.3333, 0.5, 0.3576], ["H", 0.5, 0.8333, 0.3576], ["H", 0.6667, 0.6667, 0.3576], ["H", 0.6667, 0.1667, 0.3576], ["H", 0.8333, 0.5, 0.3576], ["H", 0.0, 0.8333, 0.3576], ["H", 1.0, 0.3333, 0.3576], ["Ga", 0.0052, 0.5, 0.9995], ["Ga", 0.1697, 0.8316, 0.9977], ["Ga", 0.9995, 0.995, 0.0012], ["Ga", 0.1665, 0.3306, 0.0017], ["Ga", 0.3347, 0.665, 0.9993], ["Ga", 0.3359, 0.1638, 0.0004], ["Ga", 0.499, 0.4976, 0.0008], ["Ga", 0.6685, 0.8314, 0.0013], ["Ga", 0.5018, 0.9978, 0.9993], ["Ga", 0.6689, 0.3327, 0.0008], ["Ga", 0.8377, 0.6641, 0.9983], ["Ga", 0.8352, 0.1664, 0.0008], ["N", 0.1694, 0.6678, 0.0138], ["N", 0.3342, 0.9966, 0.0137], ["N", 0.1677, 0.1626, 0.0143], ["N", 0.3334, 0.4985, 0.015], ["N", 0.5016, 0.8318, 0.0145], ["N", 0.5009, 0.3312, 0.0146], ["N", 0.6703, 0.6637, 0.0134], ["N", 0.8356, 0.9984, 0.0152], ["N", 0.6667, 0.165, 0.0141], ["N", 0.837, 0.499, 0.0141], ["N", 0.0032, 0.8301, 0.0136], ["N", 0.0016, 0.3334, 0.0147], ["Ga", 0.1672, 0.6673, 0.0574], ["Ga", 0.3331, 0.9989, 0.0575], ["Ga", 0.1669, 0.1661, 0.0581], ["Ga", 0.3334, 0.5005, 0.0582], ["Ga", 0.4998, 0.8331, 0.0579], ["Ga", 0.5, 0.333, 0.0581], ["Ga", 0.6677, 0.6662, 0.0576], ["Ga", 0.8337, 1.0, 0.0583], ["Ga", 0.6662, 0.1661, 0.0578], ["Ga", 0.8342, 0.5003, 0.0576], ["Ga", 0.0007, 0.8324, 0.0575], ["Ga", 0.0001, 0.3339, 0.0581], ["N", 0.0, 0.5, 0.0723], ["N", 0.1667, 0.8333, 0.0723], ["N", 0.0, 0.0, 0.0723], ["N", 0.1667, 0.3333, 0.0723], ["N", 0.3333, 0.6667, 0.0723], ["N", 0.3333, 0.1667, 0.0723], ["N", 0.5, 0.5, 0.0723], ["N", 0.6667, 0.8333, 0.0723], ["N", 0.5, 0.0, 0.0723], ["N", 0.6667, 0.3333, 0.0723], ["N", 0.8333, 0.6667, 0.0723], ["N", 0.8333, 0.1667, 0.0723], ["Ga", 0.0, 0.5, 0.116], ["Ga", 0.1667, 0.8333, 0.116], ["Ga", 0.0, 0.0, 0.116], ["Ga", 0.1667, 0.3333, 0.116], ["Ga", 0.3333, 0.6667, 0.116], ["Ga", 0.3333, 0.1667, 0.116], ["Ga", 0.5, 0.5, 0.116], ["Ga", 0.6667, 0.8333, 0.116], ["Ga", 0.5, 0.0, 0.116], ["Ga", 0.6667, 0.3333, 0.116], ["Ga", 0.8333, 0.6667, 0.116], ["Ga", 0.8333, 0.1667, 0.116], ["N", 0.1667, 0.6667, 0.1303], ["N", 0.3333, 1.0, 0.1303], ["N", 0.1667, 0.1667, 0.1303], ["N", 0.3333, 0.5, 0.1303], ["N", 0.5, 0.8333, 0.1303], ["N", 0.5, 0.3333, 0.1303], ["N", 0.6667, 0.6667, 0.1303], ["N", 0.8333, 1.0, 0.1303], ["N", 0.6667, 0.1667, 0.1303], ["N", 0.8333, 0.5, 0.1303], ["N", 0.0, 0.8333, 0.1303], ["N", 1.0, 0.3333, 0.1303], ["Ga", 0.1667, 0.6667, 0.1741], ["Ga", 0.3333, 1.0, 0.1741], ["Ga", 0.1667, 0.1667, 0.1741], ["Ga", 0.3333, 0.5, 0.1741], ["Ga", 0.5, 0.8333, 0.1741], ["Ga", 0.5, 0.3333, 0.1741], ["Ga", 0.6667, 0.6667, 0.1741], ["Ga", 0.8333, 1.0, 0.1741], ["Ga", 0.6667, 0.1667, 0.1741], ["Ga", 0.8333, 0.5, 0.1741], ["Ga", 0.0, 0.8333, 0.1741], ["Ga", 1.0, 0.3333, 0.1741], ["N", 0.0, 0.5, 0.1884], ["N", 0.1667, 0.8333, 0.1884], ["N", 0.0, 0.0, 0.1884], ["N", 0.1667, 0.3333, 0.1884], ["N", 0.3333, 0.6667, 0.1884], ["N", 0.3333, 0.1667, 0.1884], ["N", 0.5, 0.5, 0.1884], ["N", 0.6667, 0.8333, 0.1884], ["N", 0.5, 0.0, 0.1884], ["N", 0.6667, 0.3333, 0.1884], ["N", 0.8333, 0.6667, 0.1884], ["N", 0.8333, 0.1667, 0.1884], ["Ga", 0.0, 0.5, 0.2321], ["Ga", 0.1667, 0.8333, 0.2321], ["Ga", 0.0, 0.0, 0.2321], ["Ga", 0.1667, 0.3333, 0.2321], ["Ga", 0.3333, 0.6667, 0.2321], ["Ga", 0.3333, 0.1667, 0.2321], ["Ga", 0.5, 0.5, 0.2321], ["Ga", 0.6667, 0.8333, 0.2321], ["Ga", 0.5, 0.0, 0.2321], ["Ga", 0.6667, 0.3333, 0.2321], ["Ga", 0.8333, 0.6667, 0.2321], ["Ga", 0.8333, 0.1667, 0.2321], ["N", 0.1667, 0.6667, 0.2464], ["N", 0.3333, 1.0, 0.2464], ["N", 0.1667, 0.1667, 0.2464], ["N", 0.3333, 0.5, 0.2464], ["N", 0.5, 0.8333, 0.2464], ["N", 0.5, 0.3333, 0.2464], ["N", 0.6667, 0.6667, 0.2464], ["N", 0.8333, 1.0, 0.2464], ["N", 0.6667, 0.1667, 0.2464], ["N", 0.8333, 0.5, 0.2464], ["N", 0.0, 0.8333, 0.2464], ["N", 1.0, 0.3333, 0.2464], ["H", 0.3333, 1.0, 0.2692], ["H", 0.1667, 0.1667, 0.2692], ["H", 0.3333, 0.5, 0.2692], ["H", 0.5, 0.8333, 0.2692], ["H", 0.6667, 0.6667, 0.2692], ["H", 0.6667, 0.1667, 0.2692], ["H", 0.8333, 0.5, 0.2692], ["H", 0.0, 0.8333, 0.2692], ["H", 1.0, 0.3333, 0.2692], ["O", 0.1677, 0.3261, 0.6667], ["N", 0.6291, 0.0061, 0.7256], ["O", 0.3694, 0.7947, 0.7745], ["O", 0.2681, 0.948, 0.792], ["O", 0.9943, 0.1296, 0.9077], ["N", 0.6749, 0.4857, 0.9045], ["Zr", 0.8428, 0.5301, 0.7017], ["Zr", 0.0021, 0.8119, 0.9263], ["N", 0.6564, 0.538, 0.7879], ["Zr", 0.0048, 0.1927, 0.6934], ["O", 0.9914, 0.5384, 0.67], ["N", 0.5126, 0.3076, 0.8422], ["Zr", 0.662, 0.3222, 0.8721], ["O", 0.4118, 0.896, 0.8343], ["N", 0.3754, 0.8475, 0.9048], ["N", 0.0483, 0.0892, 0.8417], ["O", 0.8485, 0.3557, 0.8986], ["Zr", 0.0099, 0.4944, 0.8702], ["O", 0.3157, 0.2948, 0.7146], ["Zr", 0.355, 0.5845, 0.862], ["Zr", 0.5122, 0.3447, 0.9324], ["O", 0.7406, 0.9803, 0.8403], ["O", 0.4462, 0.5221, 0.7462], ["Sc", 0.1838, 0.671, 0.9294], ["Zr", 0.469, 0.1103, 0.8195], ["Zr", 0.3342, 0.2173, 0.871], ["O", 0.338, 0.1581, 0.9585], ["Zr", 0.3335, 0.5852, 0.7718], ["O", 0.6607, 0.8507, 0.665], ["N", 0.4786, 0.1919, 0.9001], ["Zr", 0.4642, 0.4252, 0.8109], ["O", 0.4759, 0.4787, 0.96], ["N", 0.7958, 0.3421, 0.7265], ["O", 0.6847, 0.9753, 0.9049], ["O", 0.623, 0.1414, 0.8518], ["O", 0.8398, 0.1559, 0.9606], ["O", 0.946, 0.7979, 0.7865], ["N", 0.1037, 0.3747, 0.7222], ["O", 0.1951, 0.6057, 0.8458], ["Zr", 0.3224, 0.0035, 0.6886], ["Zr", 0.0681, 0.2371, 0.8066], ["Zr", 0.399, 0.9808, 0.7548], ["N", 0.4422, 0.2489, 0.7823], ["O", 0.6746, 0.8439, 0.9601], ["O", 0.3399, 0.401, 0.8529], ["Zr", 0.3175, 0.4842, 0.9341], ["O", 0.8478, 0.477, 0.847], ["Sc", 0.5507, 0.945, 0.868], ["O", 0.0202, 0.6059, 0.7275], ["O", 0.5498, 0.7558, 0.8626], ["O", 0.4897, 0.9817, 0.9581], ["O", 0.3601, 0.1801, 0.6647], ["O", 0.6737, 0.3517, 0.6702], ["Zr", 0.2805, 0.2296, 0.7588], ["Zr", 0.8467, 0.6075, 0.8125], ["O", 0.483, 0.6233, 0.9075], ["O", 0.6246, 0.7473, 0.7138], ["Zr", 0.6799, 0.1727, 0.6964], ["Zr", 0.829, 0.008, 0.9364], ["O", 0.1731, 0.8329, 0.9549], ["Zr", 0.9752, 0.4175, 0.7539], ["O", 0.1951, 0.5191, 0.9008], ["O", 0.672, 0.3516, 0.9595], ["O", 0.8185, 0.6732, 0.669], ["N", 0.2583, 0.3634, 0.7891], ["O", 0.0639, 0.7507, 0.8282], ["O", 0.6486, 0.4733, 0.7237], ["Sc", 0.6547, 0.351, 0.7627], ["O", 0.9904, 0.3039, 0.8476], ["Zr", 0.8095, 0.8364, 0.6899], ["N", 0.5817, 0.0987, 0.7817], ["Zr", 0.0984, 0.9554, 0.818], ["O", 0.9169, 0.2228, 0.7767], ["N", 0.4401, 0.6197, 0.813], ["O", 0.8568, 0.738, 0.7261], ["Zr", 0.2416, 0.7556, 0.8118], ["N", 0.0084, 0.6475, 0.9048], ["O", 0.4707, 0.4828, 0.6697], ["Zr", 0.4972, 0.3403, 0.6932], ["N", 0.7396, 0.6762, 0.8436], ["O", 0.3189, 0.6481, 0.6684], ["O", 0.8674, 0.6649, 0.9571], ["O", 0.8439, 0.455, 0.7833], ["N", 0.3358, 0.6603, 0.9571], ["Zr", 0.5019, 0.8268, 0.9341], ["N", 0.697, 0.8431, 0.7755], ["Zr", 0.849, 0.4818, 0.9326], ["Zr", 0.7219, 0.0397, 0.7665], ["O", 0.0142, 0.5104, 0.9582], ["O", 0.1709, 0.8276, 0.6678], ["O", 0.2097, 0.013, 0.7339], ["O", 0.278, 0.0509, 0.8435], ["O", 0.4858, 0.1673, 0.7179], ["Zr", 0.6601, 0.6584, 0.7511], ["N", 0.3184, 0.3158, 0.9111], ["O", 0.1712, 0.3175, 0.9606], ["O", 0.9945, 0.984, 0.9588], ["O", 0.173, 0.0016, 0.9099], ["N", 0.3288, 0.8602, 0.716], ["Zr", 0.6519, 0.7781, 0.8206], ["N", 0.8436, 0.1839, 0.6715], ["O", 0.1388, 0.553, 0.7835], ["N", 0.0907, 0.0822, 0.7815], ["O", 0.9805, 0.0047, 0.6674], ["N", 0.5008, 0.0033, 0.6704], ["Sc", 0.3578, 0.0056, 0.927], ["Zr", 0.1638, 0.1576, 0.9343], ["Zr", 0.9087, 0.1123, 0.8654], ["O", 0.8402, 0.8273, 0.9076], ["Zr", 0.2998, 0.4677, 0.7012], ["O", 0.9231, 0.0112, 0.7224], ["Zr", 0.0102, 0.9234, 0.7497], ["Zr", 0.5061, 0.8362, 0.699], ["O", 0.3293, 0.6427, 0.7227], ["Zr", 0.1774, 0.6732, 0.6973], ["Zr", 0.6791, 0.6658, 0.8875]]}, "definitions": "The barrier for holes is the channel's valence edge less the insulator's, and that for electrons is the insulator's conduction edge less the channel's. By our own rule, the glass's valence edge passes over one filled level for every 20 anions, which in oxides usually puts it 0.2 to 0.7 eV under the highest, and with nitrogen can put it further. Its conduction edge passes over up to as many empty levels that are spread over fewer than ten atoms.", "run_times": ["r²SCAN and HSE06 on the channel's crystal (4 atoms): 11 s on 16 vCPUs (Intel Xeon).", "melt, quench and vibrations of the glass with PET-MAD, 6 runs (105 atoms): 1,073 to 1,722 s each on 4 vCPUs (AMD EPYC, Intel Xeon).", "r²SCAN relaxation of the glass in the DFT code, 6 runs (105 atoms): 240 to 597 s each on 16 vCPUs (Intel Xeon).", "levels of the glass in the DFT code, once with HSE06 and twice with dielectric-dependent PBE0, 6 runs (105 atoms): 336 to 486 s each on 16 vCPUs (Intel Xeon).", "melt and quench of the insulator on the channel with PET-MAD, 10 runs (284 atoms): 805 to 1,243 s each on 16 vCPUs (AMD EPYC, Intel Xeon).", "r²SCAN relaxation of the stack in the DFT code, 10 runs (374 atoms): 379 to 1,194 s each on 16 vCPUs (Intel Xeon)."]}